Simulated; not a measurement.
{"property": "hyperfine couplings of a paramagnetic defect, as ESR and ENDOR would see them", "host": "wurtzite ZnO", "formula": "ZnO", "defect": "Si on a site of Zn next to a vacancy of Zn", "symbol": "Si_Zn–v_Zn", "charge": 2, "spin_S": "1", "method": "Every coupling is calculated by DFT, and not measured, in the plane-wave PAW program VASP 6.6.1 (a patched build), with the tensors as in Szász, Hornos, Marsman and Gali (Phys. Rev. B 88, 075202). Each is under its method's name: the screened hybrid HSE06; DD-PBE0, an unscreened hybrid with a share of 1/ε∞ = 0.229 of exact exchange (with ε∞ from r²SCAN in our DFT code); the meta-GGA r²SCAN; or the GGA PBEsol. With less exact exchange a trapped carrier tends to spread further. The cell has 140 sites, on r²SCAN's lattice from our DFT code, with the Γ point alone, a cutoff of 400 eV and the PAW files O, Si_GW and Zn_GW. The starting structure and the spin came from an earlier search over sites, shapes and spins, in r²SCAN and HSE06 in our DFT code. HSE06 relaxed it at that spin, aiming at forces under 0.05 eV/Å. Each method was then made self-consistent at that one structure and spin, from HSE06's orbitals. To show the one k-point's error, which is probably smaller in the hybrids, PBEsol was also run on a 2×2×2 Monkhorst–Pack mesh. The contact term includes VASP's perturbative term for the core's polarisation at O, which VASP finds with a GGA's potential in every method. It leaves out the frozen core's polarisation at Si and Zn. No zero-field splitting is given, since this method can't give one for spins on heavier atoms or on separate anions. The calculation is scalar-relativistic, with no spin–orbit coupling, and so has no g shift and no orbital term. It has no vibrations either. Nuclear spins, moments and abundances are from EasySpin's table, after Stone (IAEA INDC(NDS)-0658 and 0650). For Zn the quadrupole moment is from Stone's later table (INDC(NDS)-0833).", "lab_check": "For nuclei other than transition-metal guests' own, the method passed its check against 73 measured couplings of 45 centres: HSE06's median error in a coupling's size was 7%, with 65 within 30%. DD-PBE0's was 7%, r²SCAN's 10% and PBEsol's 19%. HSE06's median error in 16 measured quadrupole couplings' sizes was 8%, and 58 of 71 centres had the point group of their source's model. Signs weren't checked, and many of the measured values were read from abstracts or from others' tables. Another 8 measured centres have no finished calculation.", "known_error": "In tests in HSE06 on a few centres, the largest coupling of the atom with the most spin changed by up to 7% in a cell twice as large (5 centres, in SiC, AlN, Si₃N₄ and HfO₂), by up to 3% with a higher cutoff and finer grids (9 centres), and by under 1% when relaxed further (10). In the first two of those tests, weaker couplings changed by up to 11% and 6%. All of those were at the Γ point. For five more centres in smaller cells of InGaZnO₄, In₂O₃ and ZnO, three of them at a mean-value point, the higher cutoff and finer grids changed none by over 4%. In narrower gaps the spin reaches further, and the errors are larger: for Se⁺ in Si, in PBEsol, 512 sites on a mesh changed the nearest Si's coupling by about 20%, and a weaker one by over a factor of two. Each PAW file was tested on a few small radicals or free ions, against all-electron X2C in PySCF in the same functional, with the coupling's operator by our own code. Each isotope below has VASP's error in a for the worst test with s-like spin, and for the worst with pure p or d spin, whose a comes from polarisation alone, where there was such a test. Those errors are percentages of the all-electron HSE06 value, and a positive one lies on the side away from zero. With p or d spin, much of r²SCAN's and PBEsol's difference from HSE06 in a is this error in the core's treatment, so b and the atoms' spins compare the functionals more fairly. The field gradients weren't tested in that way. Quadrupole couplings of B, Zn, Ga, Ge and In may be somewhat off. Searching 61 defects again, with three times the random moves, found a lower state at 7 of their 183 stable charges (4%).", "definitions": "Couplings are for H = S·A·I, with the state's whole spin S, and include the sign of the isotope's magnetic moment. The isotropic part a is the contact term. The axial part b is half of the dipolar principal value of largest size, so an axial tensor has a + 2b along its axis and a − b across it. At g = 2, 28.0 MHz splits a line by 1 mT. Vzz is the electric field gradient's principal value of largest size, and η is |Vxx − Vyy|/|Vzz|. In the methods other than HSE06, b and Vzz are from the principal values whose axes lie nearest to HSE06's. An atom's spin is the net spin, in electrons, of all the space that is nearer to it than to any other atom, so a vacancy's is shared among its neighbours. The parts by angular momentum are those within its PAW sphere, which misses much of a diffuse orbital and can take in some of a neighbour's. Places are in Å from the defect's middle. They and the axes are in the Cartesian frame of the primitive cell below. A small v is a vacancy.", "structure_in_HSE06": {"in_words": "One Si lies on a 4-fold site of Zn, with 4 O at 1.62 to 1.68 Å. A 4-fold site of Zn is empty, 3.25 Å from the Si.", "atoms_as_element_x_y_z_spin": ["Si 0.00 -0.93 1.33 0.00", "O 0.00 0.65 0.94 0.00", "O 1.36 -1.72 0.78 0.00", "O -1.36 -1.72 0.78 0.00", "O 0.00 -1.01 3.01 0.00", "O 0.00 -0.92 -1.99 0.04", "O 1.84 1.99 -2.07 0.86", "O -1.84 1.99 -2.07 0.86"]}, "spin_on_all_atoms_by_element": {"HSE06": {"O": 1.96, "Si": 0.0, "Zn": 0.04}, "DD-PBE0": {"O": 1.95, "Si": 0.0, "Zn": 0.05}, "r²SCAN": {"O": 1.83, "Si": 0.0, "Zn": 0.17}, "PBEsol": {"O": 1.72, "Si": 0.0, "Zn": 0.28}, "PBEsol on the mesh": {"O": 1.74, "Si": 0.0, "Zn": 0.27}}, "isotopes": {"²⁹Si": {"I": "1/2", "γ/2π_MHz/T": -8.465, "natural_abundance_percent": 4.6832, "tests_on_radicals": {"with s-like spin": {"all_electron_a_in_HSE06_MHz": -416, "VASP's_error_percent": {"HSE06": 1, "r²SCAN": -5, "PBEsol": 2}}, "with pure p spin": {"all_electron_a_in_HSE06_MHz": -145, "VASP's_error_percent": {"HSE06": 3, "r²SCAN": -15, "PBEsol": 8}}, "VASP's_error_in_b_in_HSE06_percent": -1}}, "¹⁷O": {"I": "5/2", "γ/2π_MHz/T": -5.774, "Q_barn": -0.0256, "natural_abundance_percent": 0.038, "tests_on_radicals": {"with s-like spin": {"all_electron_a_in_HSE06_MHz": -275, "VASP's_error_percent": {"HSE06": 3, "r²SCAN": 15, "PBEsol": 6}}, "with pure p spin": {"all_electron_a_in_HSE06_MHz": -58.8, "VASP's_error_percent": {"HSE06": 5, "r²SCAN": 69, "PBEsol": 19}}, "VASP's_error_in_b_in_HSE06_percent": 2}}, "⁶⁷Zn": {"I": "5/2", "γ/2π_MHz/T": 2.669, "Q_barn": 0.122, "natural_abundance_percent": 4.1, "tests_on_radicals": {"with s-like spin": {"all_electron_a_in_HSE06_MHz": 577, "VASP's_error_percent": {"HSE06": -2, "r²SCAN": -1, "PBEsol": 0}}, "VASP's_error_in_b_in_HSE06_percent": 3}}}, "about_the_shells": "No symmetry was imposed on the runs. The approximate point group has those of the crystal's operations that keep the nearby atoms within 0.07 Å (0.2 Å in a flexible network, if its bonds match), and the main spins and their couplings within 15%, in HSE06 or on a mesh if one was run. Spins and tensors are averaged over it, since the supercell and its k-point often have less symmetry than the defect. Where they split like nuclei by more than that, the group found is too low. A shell is the nuclei of one element that lie about as far from the defect's middle and whose principal values match within about 5% of the largest, by symmetry or by chance. Its values are their mean, and its place, neighbours and axis are those of one of them. Only the defect's own atoms, those with the most spin and the most strongly coupled are given, and none that lies nearly as close to the defect's image in the next cell. The values are for one frozen structure, whose spin can be gathered on fewer atoms than ESR finds. A real centre that hops or tunnels between like distortions shows their average, and one on another of the host's sites may differ.", "approximate_point_group": "Cs", "shells": [{"nucleus": "²⁹Si", "count": 1, "role": "the defect's own", "place_Å": "0.00 -0.93 1.33", "from_the_nearest_atom_with_the_most_spin_Å": 4.85, "neighbours": "4 O at 1.62 to 1.68 Å", "spin_on_each_atom": {"HSE06": 0.0, "DD-PBE0": 0.0, "r²SCAN": 0.0, "PBEsol": 0.0, "PBEsol on the mesh": 0.0}, "isotropic_a_MHz": {"HSE06": 0.1, "DD-PBE0": 0.1, "r²SCAN": 0.17, "PBEsol": 0.24, "PBEsol on the mesh": 0.16}, "axial_b_MHz": {"HSE06": -0.11, "DD-PBE0": -0.1, "r²SCAN": -0.08, "PBEsol": -0.06, "PBEsol on the mesh": -0.07}, "principal_values_in_HSE06_MHz": [0.21, 0.19, -0.12], "axis_of_b_in_HSE06": "0.00 -0.66 0.75"}, {"nucleus": "¹⁷O", "count": 2, "role": "the one with the most spin in HSE06", "place_Å": "1.84 1.99 -2.07", "neighbours": "3 Zn at 2.00 to 2.01 Å", "spin_on_each_atom": {"HSE06": 0.862, "DD-PBE0": 0.847, "r²SCAN": 0.586, "PBEsol": 0.432, "PBEsol on the mesh": 0.464}, "spin_in_its_sphere_in_HSE06": {"s": 0.013, "p": 0.683}, "isotropic_a_MHz": {"HSE06": -26.9, "DD-PBE0": -25.6, "r²SCAN": -36.0, "PBEsol": -8.92, "PBEsol on the mesh": -9.61}, "core's_part_of_a_in_HSE06_MHz": 54.2, "axial_b_MHz": {"HSE06": -62.9, "DD-PBE0": -62.0, "r²SCAN": -42.8, "PBEsol": -29.0, "PBEsol on the mesh": -31.8}, "principal_values_in_HSE06_MHz": [-153, 36.1, 35.9], "axis_of_b_in_HSE06": "0.80 0.51 -0.31", "quadrupole_coupling_eQVzz/h_MHz": {"HSE06": -13.4, "DD-PBE0": -13.1, "r²SCAN": -7.23, "PBEsol": -3.24, "PBEsol on the mesh": -3.92}, "η_in_HSE06": 0.01}, {"nucleus": "⁶⁷Zn", "count": 2, "place_Å": "1.61 3.82 -1.30", "from_the_nearest_atom_with_the_most_spin_Å": 2.0, "neighbours": "4 O at 1.94 to 2.00 Å", "spin_on_each_atom": {"HSE06": 0.007, "DD-PBE0": 0.008, "r²SCAN": 0.015, "PBEsol": 0.019, "PBEsol on the mesh": 0.019}, "spin_in_its_sphere_in_HSE06": {"s": -0.005, "p": -0.006, "d": 0.018}, "isotropic_a_MHz": {"HSE06": -10.2, "DD-PBE0": -10.2, "r²SCAN": -10.8, "PBEsol": -8.01, "PBEsol on the mesh": -8.1}, "axial_b_MHz": {"HSE06": -1.02, "DD-PBE0": -1.07, "r²SCAN": -1.32, "PBEsol": -1.23, "PBEsol on the mesh": -1.23}, "principal_values_in_HSE06_MHz": [-12.2, -9.39, -8.89], "axis_of_b_in_HSE06": "0.47 -0.28 0.84", "quadrupole_coupling_eQVzz/h_MHz": {"HSE06": 13.8, "DD-PBE0": 13.7, "r²SCAN": 10.9, "PBEsol": 9.35, "PBEsol on the mesh": 9.53}, "η_in_HSE06": 0.23}, {"nucleus": "⁶⁷Zn", "count": 2, "place_Å": "3.32 0.87 -1.32", "from_the_nearest_atom_with_the_most_spin_Å": 2.0, "neighbours": "4 O at 1.94 to 2.00 Å", "spin_on_each_atom": {"HSE06": 0.006, "DD-PBE0": 0.007, "r²SCAN": 0.013, "PBEsol": 0.018, "PBEsol on the mesh": 0.017}, "spin_in_its_sphere_in_HSE06": {"s": -0.005, "p": -0.006, "d": 0.017}, "isotropic_a_MHz": {"HSE06": -9.68, "DD-PBE0": -9.7, "r²SCAN": -10.4, "PBEsol": -8.1, "PBEsol on the mesh": -8.0}, "axial_b_MHz": {"HSE06": -0.93, "DD-PBE0": -0.97, "r²SCAN": -1.18, "PBEsol": -1.12, "PBEsol on the mesh": -1.11}, "principal_values_in_HSE06_MHz": [-11.5, -9.12, -8.39], "axis_of_b_in_HSE06": "0.02 0.50 0.87", "quadrupole_coupling_eQVzz/h_MHz": {"HSE06": 13.0, "DD-PBE0": 13.0, "r²SCAN": 10.1, "PBEsol": 8.58, "PBEsol on the mesh": 8.78}, "η_in_HSE06": 0.32}, {"nucleus": "¹⁷O", "count": 1, "place_Å": "0.00 -0.92 -1.99", "from_the_nearest_atom_with_the_most_spin_Å": 3.44, "neighbours": "3 Zn at 1.88 to 1.92 Å", "spin_on_each_atom": {"HSE06": 0.042, "DD-PBE0": 0.048, "r²SCAN": 0.123, "PBEsol": 0.118, "PBEsol on the mesh": 0.135}, "spin_in_its_sphere_in_HSE06": {"s": 0.001, "p": 0.039}, "isotropic_a_MHz": {"HSE06": -4.65, "DD-PBE0": -4.88, "r²SCAN": -10.0, "PBEsol": -4.57, "PBEsol on the mesh": -5.62}, "core's_part_of_a_in_HSE06_MHz": 3.12, "axial_b_MHz": {"HSE06": -3.31, "DD-PBE0": -3.77, "r²SCAN": -9.13, "PBEsol": -8.17, "PBEsol on the mesh": -9.45}, "principal_values_in_HSE06_MHz": [-11.3, -1.79, -0.9], "axis_of_b_in_HSE06": "0.00 0.99 0.14", "quadrupole_coupling_eQVzz/h_MHz": {"HSE06": 2.67, "DD-PBE0": 2.58, "r²SCAN": 1.42, "PBEsol": 1.67, "PBEsol on the mesh": 1.45}, "η_in_HSE06": 0.01}, {"nucleus": "⁶⁷Zn", "count": 2, "place_Å": "-1.61 1.85 -4.06", "from_the_nearest_atom_with_the_most_spin_Å": 2.01, "neighbours": "4 O at 1.93 to 2.01 Å", "spin_on_each_atom": {"HSE06": 0.007, "DD-PBE0": 0.008, "r²SCAN": 0.016, "PBEsol": 0.021, "PBEsol on the mesh": 0.022}, "spin_in_its_sphere_in_HSE06": {"s": -0.004, "p": -0.006, "d": 0.018}, "isotropic_a_MHz": {"HSE06": -8.77, "DD-PBE0": -8.84, "r²SCAN": -9.88, "PBEsol": -7.55, "PBEsol on the mesh": -7.94}, "axial_b_MHz": {"HSE06": 1.06, "DD-PBE0": 1.11, "r²SCAN": 1.33, "PBEsol": 1.16, "PBEsol on the mesh": 1.32}, "principal_values_in_HSE06_MHz": [-10.1, -9.59, -6.65], "axis_of_b_in_HSE06": "-0.63 0.35 0.69", "quadrupole_coupling_eQVzz/h_MHz": {"HSE06": 14.2, "DD-PBE0": 14.0, "r²SCAN": 9.1, "PBEsol": 7.0, "PBEsol on the mesh": 7.34}, "η_in_HSE06": 0.09}, {"nucleus": "¹⁷O", "count": 2, "place_Å": "3.23 4.66 -1.96", "from_the_nearest_atom_with_the_most_spin_Å": 3.02, "neighbours": "4 Zn at 1.95 to 1.99 Å", "spin_on_each_atom": {"HSE06": 0.034, "DD-PBE0": 0.036, "r²SCAN": 0.05, "PBEsol": 0.049, "PBEsol on the mesh": 0.049}, "spin_in_its_sphere_in_HSE06": {"s": 0.001, "p": 0.032}, "isotropic_a_MHz": {"HSE06": -2.39, "DD-PBE0": -2.24, "r²SCAN": -3.16, "PBEsol": -1.06, "PBEsol on the mesh": -1.28}, "core's_part_of_a_in_HSE06_MHz": 2.67, "axial_b_MHz": {"HSE06": -3.2, "DD-PBE0": -3.36, "r²SCAN": -4.33, "PBEsol": -3.83, "PBEsol on the mesh": -3.87}, "principal_values_in_HSE06_MHz": [-8.79, 0.82, 0.8], "axis_of_b_in_HSE06": "0.61 0.79 -0.04", "quadrupole_coupling_eQVzz/h_MHz": {"HSE06": -0.71, "DD-PBE0": -0.74, "r²SCAN": -0.78, "PBEsol": -0.61, "PBEsol on the mesh": -0.69}, "η_in_HSE06": 0.27}, {"nucleus": "¹⁷O", "count": 2, "place_Å": "-4.86 1.87 -1.97", "from_the_nearest_atom_with_the_most_spin_Å": 3.03, "neighbours": "4 Zn at 1.95 to 1.98 Å", "spin_on_each_atom": {"HSE06": 0.03, "DD-PBE0": 0.031, "r²SCAN": 0.043, "PBEsol": 0.045, "PBEsol on the mesh": 0.044}, "spin_in_its_sphere_in_HSE06": {"s": 0.001, "p": 0.028}, "isotropic_a_MHz": {"HSE06": -1.89, "DD-PBE0": -1.74, "r²SCAN": -2.27, "PBEsol": -0.4, "PBEsol on the mesh": -0.91}, "core's_part_of_a_in_HSE06_MHz": 2.31, "axial_b_MHz": {"HSE06": -2.79, "DD-PBE0": -2.92, "r²SCAN": -3.62, "PBEsol": -3.21, "PBEsol on the mesh": -3.35}, "principal_values_in_HSE06_MHz": [-7.47, 0.93, 0.89], "axis_of_b_in_HSE06": "0.99 -0.17 0.05", "quadrupole_coupling_eQVzz/h_MHz": {"HSE06": -0.59, "DD-PBE0": -0.62, "r²SCAN": -0.72, "PBEsol": -0.59, "PBEsol on the mesh": -0.61}, "η_in_HSE06": 0.18}], "agreement_between_methods": {"about": "Each is against HSE06. The overlap is 1 − Σ|s − s′|/Σ(|s| + |s′|) over all atoms, and is 1 where their spins are the same. The counts and the mean are over the shells above that have a principal value of 5 MHz or more in HSE06, and the mean is of the changes' sizes, in the principal value whose axis lies nearest to that of HSE06's largest. DD-PBE0 has nearly HSE06's share of exact exchange in this host, so their agreement is little test.", "DD-PBE0": {"overlap_of_the_atoms'_spins": 0.99, "shells_with_the_same_sign_of_a": "7 of 7", "same_strongest_shell": true, "mean_change_in_the_largest_principal_value_percent": 3}, "r²SCAN": {"overlap_of_the_atoms'_spins": 0.73, "shells_with_the_same_sign_of_a": "7 of 7", "same_strongest_shell": true, "mean_change_in_the_largest_principal_value_percent": 39}, "PBEsol": {"overlap_of_the_atoms'_spins": 0.57, "shells_with_the_same_sign_of_a": "7 of 7", "same_strongest_shell": true, "mean_change_in_the_largest_principal_value_percent": 28}}, "host_crystal": {"space_group": "P6_3mc", "primitive_cell_Å": ["3.2354 0.0000 0.0000", "-1.6177 2.8020 0.0000", "0.0000 0.0000 5.2115"], "supercell_matrix": [[2, 4, -1], [1, -3, -1], [-4, -3, -1]], "nearest_image_Å": 12.4}, "run_times": ["a rough start in PBEsol or PBEsol+U, an HSE06 relaxation, and the couplings in HSE06 and then in the three other methods, and in PBEsol on a mesh, in VASP (139 atoms): 7,860 s on 32 vCPUs (AMD EPYC)."]}